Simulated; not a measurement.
{"formula": "Sr3Pd2Sb4", "space_group": "C2/m", "property": "surface energy and work function", "of": {"face": "(1 0 0)", "terminations": ["half a plane of Sb, with Sb at 0.75 Å beneath it as cut", "half a plane of Sb, with Sr at 0.71 Å beneath it as cut"]}, "method": {"name": "r²SCAN+rVV10 on a slab", "program": "dft"}, "notes": ["The cut leaves half of one plane on each side, and a face that ends in a whole plane can have very different values.", "The cut breaks 18.5 Sr–Sb (3.42 to 3.65 Å), 9.3 Sr–Pd (3.67 Å), 2.3 Sb–Sb (2.87 Å) and 1.2 Pd–Sb (2.57 Å) bonds per nm², for the two new faces together.", "The slab's two sides differ, so its energy and stress are their means, and any pair of numbers is in the order of the terminations.", "The slab is bare and stoichiometric. A learned potential (PET-OMat) chose its cut and starting positions, from which r²SCAN+rVV10 relaxed it, with its middle held.", "The values leave out spin–orbit coupling."], "caution": "Some of these results are doubtful; see the notes after them.", "values": {"mean_surface_energy_J_per_m2": null, "work_function_eV": null}, "structure": {"cell": {"a": 12.016, "b": 4.776, "c": 9.052, "beta": 100.66}, "sites": [["Sr", "2a", 0, 0, 0], ["Sr", "4i", 0.3417, 0, 0.3402], ["Pd", "4i", 0.3943, 0, 0.7138], ["Sb", "4i", 0.0641, 0, 0.3801], ["Sb", "4i", 0.2816, 0, 0.9296]], "relaxed_in": "r²SCAN+rVV10", "starting_structure": "a calculated one from the Alexandria database", "slab": {"atoms": 54, "thickness_A": 17.7, "surface_cell": {"a": 9.05, "b": 9.55, "gamma": 90.0}}}, "ground_state": {"method": "r²SCAN+rVV10", "program": "dft", "energy_above_hull_meV_per_atom": 36, "magnetic_order": "none"}, "notes_on_the_results": {"notes": ["More than 3.5 Å below the face, neighbouring atoms move 0.7 Å against each other as the slab relaxes, so it may no longer be a piece of this crystal. So its figures are unreliable, and none is given as a value."], "on_the_method": {"known_error": "None applies, since it gives no value."}}, "run_times": {"this_property": ["The learned potential PET-OMat, first guess at the structure, which DFT may not use (9 atoms): 10 s on 4 vCPUs (AMD EPYC).", "The learned potential PET-OMat, screening and relaxations of candidate slabs, 4 runs (at most 112 atoms): from 31 s (1 face) to 3.0 min (15 faces) on 16 vCPUs, summing to 5.2 min.", "r²SCAN+rVV10 relaxation in a fixed cell, 5 runs (cell with vacuum): from 25 s (18 atoms, 64 k-points, 5 steps) to 3.2 min (54 atoms, 16 k-points, 6 steps) on 16 vCPUs, summing to 8.6 min.", "r²SCAN+rVV10 single point, 9 runs: from 34 s (9 atoms, 1,152 k-points) to 3.3 min (54 atoms, 36 k-points, cell with vacuum) on 16 vCPUs, summing to 12 min.", "Together these used 6.9 vCPU-hours.", "These runs were for 5 cuts of its faces together."]}}